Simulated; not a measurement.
{"formula": "La2Cu4Zn3Al", "space_group": "P-4m2", "property": "relaxed structure and formation energy", "method": {"name": "r²SCAN", "program": "dft", "known_error": "On alloys and other crystals with few anions or none in our tests, it missed measured formation enthalpies by 0.05 eV per atom and volumes by 1.5% on average. Its competing phases and elements may have used any of our builds. Put on one zero, their energies agreed within 0.13 meV per atom in nine of ten, but about one magnetic run in fifty ended in another state."}, "notes": ["The hull is built from a list of measured and predicted phases of these elements, in the same method. Most of those were relaxed by a learned potential and then loosely by DFT, which in a few left the potential's cell as it was.", "In our tests the cohesive energies of 22 transition metals missed by 0.4 eV per atom on average, and a compound carries its elements' errors in proportion.", "The states at the Fermi level are averaged over about 0.1 eV.", "A label such as Cu1 counts that element's sites, in the structure's order.", "The formation energy is relative to double hcp La, fcc Cu, hcp Zn and fcc Al.", "Our list of phases has no other structure of this formula, so none was compared."], "values": {"formation_energy_eV_per_atom": -0.279, "energy_above_hull_meV_per_atom": 53, "cohesive_energy_eV_per_atom": 3.42, "band_gap_eV": 0.0, "states_at_fermi_level_per_eV_per_atom": 0.62, "unenhanced_sommerfeld_coefficient_mJ_per_K2_per_mol_of_atoms": 1.46, "density_g_per_cm3": 6.87, "volume_Å3_per_atom": 18.25, "magnetic_order": "none", "dimensions_of_bonding": 3, "is_polar": false, "nearest_neighbours_Å": {"Cu–Zn": 2.44, "Cu–Al": 2.5, "La–Cu": 3.18}, "neighbours": {"La": "8 Cu (4 at 3.18 and 4 at 3.33 Å), 7 Zn (2 at 3.30, 4 at 3.31 and 1 at 3.44 Å) and 2 Al at 3.30 Å", "Cu1 and Cu2": "4 Zn at 2.46 Å, 4 Cu at 3.09 Å and 4 La at 3.18 Å", "Cu3": "3 Zn (1 at 2.44 and 2 at 2.50 Å), 2 Al at 2.50 Å and 4 La at 3.33 Å", "Zn1": "4 Cu at 2.50 Å, 4 Al at 3.09 Å and 4 La at 3.30 Å", "Zn2": "5 Cu (1 at 2.44 and 4 at 2.46 Å) and 5 La (4 at 3.31 and 1 at 3.44 Å)", "Al": "4 Cu at 2.50 Å, 4 Zn at 3.09 Å and 4 La at 3.30 Å"}, "shortest_distances_of_other_pairs_Å": {"Zn–Zn": 3.83}, "lowest_mixture_of_other_formulas": [{"formula": "LaCu2Zn3", "space_group": "P6/mmm", "share_of_atoms": 0.5, "formation_energy_eV_per_atom": -0.313, "structure_is_by_analogy": true}, {"formula": "LaCu3Al2", "space_group": "Cmmm", "share_of_atoms": 0.3, "formation_energy_eV_per_atom": -0.401, "structure_is_from": "the Materials Project"}, {"formula": "LaCu2", "space_group": "P6/mmm", "share_of_atoms": 0.125, "formation_energy_eV_per_atom": -0.195, "structure_is_from": "the Materials Project"}, {"formula": "LaZn2", "space_group": "Imma", "share_of_atoms": 0.075, "formation_energy_eV_per_atom": -0.4, "structure_is_from": "the Materials Project"}], "energy_above_that_mixture_meV_per_atom": 53}, "structure": {"cell": {"a": 4.367, "c": 9.57}, "sites": [["La", "2g", 0, 0.5, 0.2416], ["Cu", "1a", 0, 0, 0], ["Cu", "1b", 0.5, 0.5, 0], ["Cu", "2g", 0, 0.5, 0.627], ["Zn", "1c", 0.5, 0.5, 0.5], ["Zn", "2g", 0, 0.5, 0.8819], ["Al", "1d", 0, 0, 0.5]], "relaxed_in": "r²SCAN", "before_relaxation": {"source": "a calculated one from the Alexandria database", "space_group": "P-4m2", "cell": {"a": 4.217, "c": 10.522}, "sites": [["La", "2g", 0, 0.5, 0.2493], ["Cu", "1a", 0, 0, 0], ["Cu", "1b", 0.5, 0.5, 0], ["Cu", "2g", 0, 0.5, 0.6331], ["Zn", "1c", 0.5, 0.5, 0.5], ["Zn", "2g", 0, 0.5, 0.873], ["Al", "1d", 0, 0, 0.5]]}}, "notes_on_the_results": {"notes": ["DFT reaches this structure both by itself and after a learned potential has taken the relaxation's first steps. No distortion of lower symmetry was looked for, except any that an order of spins or orbitals brings, so the crystal may be unstable against one.", "No lower state came from starting with parallel or opposed spins."]}, "run_times": {"relaxation_and_ground_state": ["The learned potential PET-MAD, first guess at the structure, which DFT may not use (10 atoms): 11 s on 4 vCPUs (AMD EPYC).", "r²SCAN single point, 9 runs (10 atoms): from 12 s (192 k-points, light settings) to 41 s (64 k-points, spin-polarised) on 4 vCPUs (AMD EPYC), summing to 4.0 min.", "r²SCAN single point, 4 runs (20 atoms, spin-polarised, light settings): from 20 s (98 k-points) to 27 s (96 k-points) on 16 vCPUs (AMD EPYC), summing to 93 s.", "r²SCAN relaxation, 3 runs (10 atoms): from 28 s (72 k-points, 6 steps) to 38 s (216 k-points, 6 steps) on 4 vCPUs (AMD EPYC), summing to 97 s.", "r²SCAN single point with band energies (10 atoms, 256 k-points, bands at 126 k-points): 14 s on 16 vCPUs (AMD EPYC).", "Together these used 52 vCPU-minutes."]}}